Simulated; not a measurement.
{"step": "BN(C(CH3)(NCH3))(CH3)* → Me-amd* + B*", "abbreviations": {"Me-amd": "N,N'-dimethylacetamidinate, C4H9N2"}, "face": "Co(0001)", "about": "Part of a network of reactions for the thermal atomic layer deposition of Co on itself. The slab was cut from the crystal at rev-vdW-DF2's lattice (a = 2.478, c = 4.003 Å), and is 6.0 Å thick, with its lowest 50% of atoms held. It's a magnet in rev-vdW-DF2, with up to 1.7 μB on an atom, and the learned potentials that proposed its structures take no spin. In rev-vdW-DF2's tests of this slab with Cl, CO and an adatom, a finer k-mesh than the energies' moved an energy of adsorption by up to 0.02 eV (1.2%), a wider cell (where the site was the same) by 0.01 eV (0.7%), and more held layers by 0.02 eV (0.9%), where the percentages are of those energies' mean size. r²SCAN+rVV10 makes the clean slab a stronger magnet than rev-vdW-DF2 does (1.80 μB an atom against 1.67), and can stand apart on it: counted from CH₄ and H₂, it puts a C atom 0.67 eV higher, against at most 0.13 on the pure metals without spin.", "method": "Plane-wave PAW DFT in our DFT code. rev-vdW-DF2 made the structures and vibrations, from starts that learned potentials proposed, and r²SCAN+rVV10, optB88-vdW and RPBE are single points on those structures. optB88-vdW is close kin to rev-vdW-DF2, so their agreement shows little, and RPBE has no dispersion, so it binds large fragments too weakly. A star marks what is adsorbed. Each fragment is alone in its cell on a clean face, where a film that grows is crowded and rough. Energies are electronic, with no zero-point energy unless they say so. The slab is Co64, with its lowest 32 atoms held, in a cell of 0.85 nm² by 25 Å, with a dipole correction. Its k-mesh is 2×2 shifted for structures and 3×3 shifted for energies, which are extrapolated from a Gaussian smearing of 0.2 eV. Each energy had a search for lower electronic states. rev-vdW-DF2's also tested for a magnet, and the other methods have spin only where it found one. Wavenumbers are with the slab held still, so by the reduced mass the stretch of a bond to one of its atoms is too low, by up to about half where that atom is much the lighter. Reactants and products are each at their lowest found, and apart, from runs that aren't among those timed here. Atoms count as bonded within 1.22 times the sum of their covalent radii plus 0.1 Å, and hollows of different stacking aren't told apart.", "search": "The learned potential PET-MAD began 18 scans and 40 guesses with the bonds half made, and refined the lowest, which it also tried at 24 other places. Another learned potential climbed from 32 copies of the lowest tops. DFT tried 4 of the lowest paths, and a lower one may exist. Moves between sites and conformers are taken to be faster than the step. One calculator jumped between all these structures, which is the likely cause of any warning on its trajectory's energy.", "known_errors": ["Against 15 barriers of small molecules on Ru, Rh, Ir and NiAl, derived from measurements (three are those of functionals that match molecular beams, one of them RPBE), the mean absolute error was 0.41 eV (46% of the mean size) in rev-vdW-DF2, 0.50 (55%) in r²SCAN+rVV10, 0.35 (39%) in optB88-vdW and 0.16 (18%) in RPBE. On average rev-vdW-DF2 put the 7 from the gas 0.56 eV (77%) too low, the 5 splittings on the surface 0.29 eV (31%) too low and the 3 recombinations 0.28 eV (22%) too high. In rev-vdW-DF2, 29 differences between them of over 0.2 eV (0.87 on average) were 58% off, and 86% had the right sign. So rev-vdW-DF2 missed our pass mark (0.2 eV and 25%, with differences under 50% off and 85% right in sign). RPBE met it. Trends between faces are barely tested. No measured case had a halogen, a precursor or a large ligand, or was on Mo or a silicide.", "A random 162 steps were searched again on PET-MAD alone, about three times as hard and from another seed. In rev-vdW-DF2 its top was over 0.1 eV lower (about 14% of a typical barrier) in 24, and that much higher in 11. Only 10 of the lower ones were converged saddles that lead to the products, and those were at most 0.5 eV lower.", "As a test of the program alone, VASP made r²SCAN+rVV10 single points on the same structures for 1099 steps of smaller fragments without spin. Its barriers differed from our DFT code's by a mean 0.004 eV (0.6% of their mean size), and by at most 0.03."], "outcome": "The top is a saddle that was converged on DFT's forces, with a negative curvature along its mode. DFT relaxations from its two sides gave the structures before and after it. Those could stop at 0.05 eV/Å, so either may be a shelf and no true minimum.", "top_above_the_reactants_eV": {"rev-vdW-DF2": 1.52, "r²SCAN+rVV10": 1.78, "optB88-vdW": 1.55, "RPBE": 1.97, "range": "0.45 eV, 26% of their mean size (0.26 eV without RPBE)"}, "reaction_energy_eV": {"rev-vdW-DF2": 1.15, "r²SCAN+rVV10": 1.34, "optB88-vdW": 1.18, "RPBE": 1.65, "range": "0.50 eV, 38% of their mean size (0.19 eV without RPBE)", "signs": "agree"}, "rates": {"about": "By transition-state theory, at kT/h over the highest in free energy of the top and the two sides, with no tunnelling, diffusion or count of equivalent paths. Where two fragments meet, a constant is per site, and is to be multiplied by both coverages. The adsorbate's atoms vibrate harmonically on a rigid slab, with imaginary modes and those under 50 cm⁻¹ raised to that, which understates the entropy of what is loosely bound.", "°C": [200, 300, 400], "forward": {"rev-vdW-DF2_zero_point_change_to_the_top_eV": -0.05, "rev-vdW-DF2_prefactor_over_the_top_at_300_°C_per_s": "1.6e+12", "log10_rate_constant_per_s": {"rev-vdW-DF2": [-3.5, -0.7, 1.2], "r²SCAN+rVV10": [-6.2, -3.0, -0.7], "optB88-vdW": [-3.7, -0.9, 1.1], "RPBE": [-8.2, -4.6, -2.1], "range": [4.7, 3.9, 3.3], "range_without_RPBE": [2.7, 2.3, 1.9]}}, "backward": {"rev-vdW-DF2_zero_point_change_to_the_top_eV": -0.01, "rev-vdW-DF2_prefactor_over_the_top_at_300_°C_per_s": "5.3e+12", "log10_rate_constant_per_s": {"rev-vdW-DF2": [8.8, 9.5, 10.0], "r²SCAN+rVV10": [8.1, 8.9, 9.5], "optB88-vdW": [8.9, 9.6, 10.1], "RPBE": [9.4, 10.0, 10.4], "range": [1.3, 1.1, 0.9], "range_without_RPBE": [0.8, 0.7, 0.6]}}}, "in_rev-vdW-DF2": {"apart": {"BN(C(CH3)(NCH3))(CH3)*": "B to 3 Co; N to 1 Co", "B*": "B to 3 Co", "Me-amd*": "N to 2 Co; N to 1 Co"}, "along_the_path": {"before": {"eV_against_the_top_on_the_structures_mesh": -1.47, "parting_B1–N2_Å": 1.45, "bonded": "B to 3 Co; N to 1 Co"}, "top": {"eV_against_the_top_on_the_structures_mesh": 0.0, "parting_B1–N2_Å": 2.41, "bonded": "B to 4 Co; N to 1 Co (×2)"}, "after": {"eV_against_the_top_on_the_structures_mesh": -0.31, "parting_B1–N2_Å": 3.09, "bonded": "B to 3 Co; N to 2 Co; N to 1 Co"}}, "at_the_top": {"bonds_to_the_slab_Å": {"B1–Co(s)": [1.82, 1.83, 2.1, 2.45], "N2–Co(s)": [1.98], "N12–Co(s)": [1.94]}, "own_bonds_Å": {"N2–C3": 1.46, "N2–C7": 1.34, "C7–C8": 1.51, "C7–N12": 1.34, "N12–C13": 1.46}, "bader_charge_e": -0.42, "bader_charges_e": {"B1": -0.02, "N2": -1.09, "C3": 0.32, "C7": 1.01, "C8": 0.02, "N12": -1.09, "C13": 0.32}, "work_function_eV": {"clean": 5.21, "with_it": 3.77}, "d_band_centre_of_the_bonded_atoms_when_clean_eV": -1.39, "moment_of_the_cell_μB": {"clean": 106.89, "with_it": 104.78}, "largest_move_of_a_slab_atom_Å": 0.2, "wavenumbers_cm-1": "112i 56 79 97 110 128 173 192 224 234 247 282 366 440 521 525 557 578 610 807 952 1000 1021 1065 1076 1094 1121 1132 1347 1354 1369 1398 1405 1418 1423 1429 1433 1462 1464 2869 2890 2918 2944 2948 2959 2966 3029 3060", "structure_Å": "B1 0.00 0.00 1.07; N2 1.81 -1.19 2.13; C3 2.55 -0.20 2.91; H4 2.05 0.04 3.86; H5 2.60 0.74 2.33; H6 3.59 -0.52 3.11; C7 1.33 -2.28 2.76; C8 1.58 -2.46 4.24; H9 0.80 -1.98 4.84; H10 2.54 -2.03 4.53; H11 1.60 -3.53 4.50; N12 0.63 -3.18 2.07; C13 0.00 -4.27 2.82; H14 0.73 -5.06 3.10; H15 -0.50 -3.90 3.73; H16 -0.77 -4.74 2.20; Co(s) 0.51 1.36 -0.03; Co(s) 1.65 -0.94 0.18; Co(s) -1.94 1.12 0.07; Co(s) -0.94 -1.12 -0.03; Co(s) 0.45 -3.16 0.14"}}, "run_times": ["a search for a fragment's poses with the learned potential PET-MAD (80 atoms): 891 s on 16 vCPUs (Intel Xeon).", "a search for a step's saddles with the learned potential PET-MAD (80 atoms): 1,457 s on 16 vCPUs (Intel Xeon).", "rev-vdW-DF2 search for a saddle and its ends in our DFT code, with the learned potential PET-MAD choosing the steps, 2 runs (80 atoms): 1,976 to 2,423 s each on 16 vCPUs (AMD EPYC, Intel Xeon).", "rev-vdW-DF2 relaxation of a slab in our DFT code (64 atoms): 82 s on 16 vCPUs (Intel Xeon).", "rev-vdW-DF2 single point on a slab in our DFT code, with a search for lower electronic states, 3 runs (64 to 80 atoms): 125 to 431 s each on 16 vCPUs (AMD EPYC, Intel Xeon).", "r²SCAN+rVV10 single point on a slab in our DFT code, with a search for lower electronic states, 2 runs (64 to 80 atoms): 301 to 935 s each on 16 vCPUs (AMD EPYC, Intel Xeon).", "optB88-vdW single point on a slab in our DFT code, with a search for lower electronic states, 2 runs (64 to 80 atoms): 136 to 214 s each on 16 vCPUs (AMD EPYC).", "RPBE single point on a slab in our DFT code, with a search for lower electronic states, 2 runs (64 to 80 atoms): 103 to 151 s each on 16 vCPUs (AMD EPYC).", "searches for saddles and their ends with a learned potential, and not DFT (80 atoms): 17 s on one shared H100.", "rev-vdW-DF2 force constants of an adsorbate by finite differences in our DFT code, 3 runs (80 atoms): 666 to 2,591 s each on 16 vCPUs (AMD EPYC, Intel Xeon)."]}